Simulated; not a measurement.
{"formula": "Y3GeTe2", "space_group": "Immm", "property": "Bader charges", "method": {"name": "r²SCAN+rVV10, with Bader's analysis of the density", "program": "our DFT code", "known_error": "In our tests on over 100 crystals, our DFT code's and VASP's mean charges of an element differed by 0.01 e in the median, and by about 0.3 e at most, in perchlorates, where our DFT code's match a calculation with all the electrons."}, "notes": ["A Bader charge is not an oxidation state: in a salt it's usually smaller, and in an alloy it also counts how the atoms share the space.", "Our own script averages the atoms' charges, and gives any maximum of the density on a bond between two like atoms of a non-metal or metalloid to those atoms.", "Electrons between the atoms, as in an electride, count as an atom's unless the density has a maximum there.", "The values leave out spin–orbit coupling."], "values": {"mean_charges_e": {"Y": 1.7, "Ge": -2.17, "Te": -1.47}, "mean_basin_volumes_Å3": {"Y": 16.8, "Ge": 36.7, "Te": 40.1}}, "structure": {"cell": {"a": 4.26, "b": 6.032, "c": 13.017}, "sites": [["Y", "2a", 0, 0, 0], ["Y", "4i", 0, 0, 0.3536], ["Ge", "2d", 0.5, 0, 0.5], ["Te", "4j", 0.5, 0, 0.1731]], "relaxed_in": "r²SCAN+rVV10", "starting_structure": "a calculated one, made by putting other elements into a structure from the Materials Project or the Crystallography Open Database and relaxing it with the learned potential PET-OMat"}, "ground_state": {"method": "r²SCAN+rVV10", "program": "our DFT code", "energy_above_hull_meV_per_atom": 15, "magnetic_order": "none"}, "notes_on_the_results": {"notes": ["The remaining notes are on the crystal's structure and ground state.", "The crystal lies 15 meV per atom above another structure of this formula, one built by analogy with a form of Ce₃GeTe₂, in space group C2/m."]}, "run_times": {"this_property": ["Our DFT code, r²SCAN+rVV10 single point with Bader charges (6 atoms, 540 k-points): 27 s on 4 vCPUs (AMD EPYC)."]}}